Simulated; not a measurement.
{"formula": "Ba3Ni4Ga2", "space_group": "C2/m", "property": "plasma frequency and Fermi velocity", "method": {"name": "r²SCAN", "program": "The DFT code and BoltzTraP2 26.3.1", "known_error": "In our tests on 28 metals, its plasma frequencies missed the measured ones by 13% in the median and were mostly too high, most of all in the magnets Fe and FeSn, at 1.7 and 2.6 times the measured."}, "notes": ["BoltzTraP2 interpolated the bands from 757 irreducible k-points. The sums over the Fermi surface are at 300 K, without spin–orbit coupling. The plasma frequency is Drude's, unscreened. All electrons are taken to have one mean free path λ, which isn't calculated. Correlations that make electrons heavier are left out."], "values": {"plasma_frequency_eV": 2.8, "rms_fermi_velocity_1e5_m_per_s": 3.3, "resistivity_times_mean_free_path_1e-16_ohm_m2": 22.4, "lowest_plasma_frequency_eV": 1.52, "highest_plasma_frequency_eV": 3.68, "resistivity_times_mean_free_path_along_best_axis_1e-16_ohm_m2": 14.3, "resistivity_times_mean_free_path_along_worst_axis_1e-16_ohm_m2": 60.7}, "structure": {"cell": {"a": 11.409, "b": 4.215, "c": 8.889, "beta": 100.45}, "sites": [["Ba", "2a", 0, 0, 0], ["Ba", "4i", 0.3843, 0, 0.611], ["Ni", "4i", 0.1158, 0, 0.684], ["Ni", "4i", 0.2536, 0, 0.9234], ["Ga", "4i", 0.3138, 0, 0.1997]], "relaxed_in": "r²SCAN", "starting_structure": "a calculated one from the Open Quantum Materials Database"}, "ground_state": {"method": "r²SCAN", "program": "dft", "energy_above_hull_meV_per_atom": 69, "magnetic_order": "none"}, "notes_on_the_results": {"notes": ["The plasma frequency is 3.68 eV along b, 2.75 at 18° from the normal to the ab plane and 1.52 at 18° from a, with a root mean square of 2.80. On their own k-mesh, these sums have 0.64 states per eV and atom at the Fermi level.", "The resistivity times λ is 14.3 × 10⁻¹⁶ Ω m² along b, 21.0 at 19° from the normal to the ab plane and 60.7 at 19° from a, with a harmonic mean of 22.4."]}, "run_times": {"this_property": ["r²SCAN single point with band energies, 5 runs (9 atoms, 225 k-points): from 11 s (bands at 112 k-points) to 28 s (bands at 757 k-points) on 16 vCPUs (AMD EPYC), summing to 98 s.", "BoltzTraP2, band interpolation and Boltzmann transport, 3 runs (9 atoms, 6 bands): from 2 s (112 irreducible k-points) to 4 s (757 irreducible k-points) on 4 vCPUs (AMD EPYC), summing to 9 s.", "Together these used 27 vCPU-minutes."]}}